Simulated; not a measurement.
{"formula": "HfV2", "space_group": "I4_122", "property": "orbital make-up of the electronic states", "method": {"name": "r²SCAN, with Löwdin's projections of the states", "program": "our DFT code", "known_error": "In our tests on 61 crystals, our DFT code and VASP agreed within 0.05 eV on a centre and 1 point on a share nine times in ten, but another choice of orbitals often changes a share by 10 to 60% of itself, and typically moves a centre by 0.1 eV, or by 0.3 for an early metal's d and 0.7 for a metal's p."}, "notes": ["Our DFT code projects the states on free atoms' orbitals, made orthogonal by Löwdin's method, and our own script averages over energy, so counts and shares are approximate.", "A shell's centre is the mean energy of the middle 80% of its filled states, over all its element's atoms, and its marks are the means around their 10% and 90% points. Its count includes its share of the bonds, so a formally empty shell has one too.", "Energies are from the Fermi level, and states are counted down to −17 eV. A shell may have gaps between its marks, so its centre is a mean and needn't be a level. Weight in a distant band can pull a mark far out, and the centre too.", "Densities of states are of both spins, and are converged to about 5%, except beside narrow peaks and in dips. Those at the Fermi level are averaged over about 0.1 eV, so beside a steep edge they take in its tail.", "The rest of the states lies in shells that aren't named, such as most elements' outer s, or in no orbital, as between the atoms. Most metals' empty p shells aren't projected on, so their neighbours' counts and shares take in part of that weight.", "These states are calculated without spin–orbit coupling, which would split Hf 5d.", "The remaining notes are on the crystal's structure and ground state.", "A real form can lie above another if it is made at high pressure or temperature. DFT can also misrank two forms, as r²SCAN puts rutile above anatase, and hcp Co above bcc.", "r²SCAN can give a metal moments that are too large, or that the real one lacks, and can choose the wrong order."], "caution": "The crystal's structure or ground state is in some doubt; see the notes after the results.", "values": {"filled_shells": {"Hf 5d": {"electrons_per_atom": 3.1, "centre_eV": -1.35, "lower_mark_eV": -3.1, "upper_mark_eV": -0.2}, "V 3d": {"electrons_per_atom": 3.9, "centre_eV": -1.25, "lower_mark_eV": -2.8, "upper_mark_eV": -0.3}}, "states_at_the_fermi_level_per_eV_per_atom": 1.24, "mean_states_per_eV_per_atom_in_ranges_from_the_fermi_level": {"−1.5 to 0 eV": 1.77, "−0.3 to 0 eV": 1.58, "0 to 0.3 eV": 1.15, "0 to 1.5 eV": 0.81}, "shares_at_the_fermi_level_percent": {"V 3d": 57, "Hf 5d": 31, "the rest": 13}, "states_at_the_fermi_level_per_eV_per_atom_of_its_element": {"Hf 5d": 1.14, "V 3d": 1.05}}, "structure": {"cell": {"a": 5.403, "c": 6.892}, "sites": [["Hf", "4a", 0, 0, 0], ["V", "8f", 0.5083, 0.25, 0.125]], "relaxed_in": "r²SCAN", "starting_structure": "a measured one from the Crystallography Open Database"}, "ground_state": {"method": "r²SCAN", "program": "our DFT code", "energy_above_hull_meV_per_atom": 29, "magnetic_order": "antiferromagnetic"}, "notes_on_the_results": {"notes": ["Within 1.5 eV of the Fermi level the density of states, per eV and atom and averaged over about 0.1 eV, is highest (2.05) at −0.60 eV. It stays above half of that from −1.53 to +0.23 eV. Within 1.5 eV of the Fermi level it is lowest (0.55) at +0.70 eV.", "The remaining notes are on the crystal's structure and ground state.", "The crystal's structure is within 0.1 Å of space group I4_1/amd.", "The crystal's relaxation began in space group Fd-3m with 6 atoms in the primitive cell, and didn't keep that symmetry.", "Another structure of this formula, one built by analogy with a form of ZrV₂, in space group P6_3/mmc, lies 8 meV per atom below the crystal.", "Against the structure on which the magnetic orders were first compared, the lowest one's relaxation strains the crystal by up to 6.9% and shifts atoms by up to 0.04 Å."]}, "run_times": {"this_property": ["Our DFT code, r²SCAN single point with density of states (12 atoms, 245 k-points, 1,440-point k-mesh for the density of states, spin-polarised): 39 s on 16 vCPUs (AMD EPYC)."]}}